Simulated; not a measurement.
{"formula": "AgHgVO4", "space_group": "C2", "property": "refractive index and optical absorption", "method": {"name": "r²SCAN by independent particles, moved to HSE06's gap, without excitons, local fields, phonons or spin–orbit coupling", "program": "dft", "known_error": "In our tests on 54 crystals with direct gaps over 1.2 eV, it missed the refractive index measured below the gap by 3% on average, while Abbe numbers were about a quarter too high, and absorption near the edge was often only half the measured."}, "notes": ["If p, d or f levels of Hg form a band edge, spin–orbit coupling mixes them, which can brighten a weak or forbidden transition, though not one that parity forbids, and can shrink the spread between polarisations.", "The onsets share the error of HSE06's gap. In our tests on 25 oxides of early transition metals to which it gave 2 to 4 eV, HSE06 missed the measured gap, mostly an edge of absorption, by 0.4 eV on average, and was usually too wide.", "Coordinates of k are in the reciprocal axes of the conventional cell.", "The remaining notes are on the crystal's structure and ground state.", "A real form can lie above another if it is made at high pressure or temperature. DFT can also misrank two forms, as r²SCAN puts rutile above anatase, and hcp Co above bcc.", "r²SCAN puts Cu's and Ag's filled d levels too high, so such a compound's gap is typically 0.8 to 1.5 eV too narrow, and can close."], "caution": "The crystal's structure or ground state is in some doubt; see the notes after the results.", "structure": {"cell": {"a": 10.321, "b": 5.438, "c": 7.158, "beta": 98.43}, "sites": [["Ag", "4c", 0.1331, 0, 0.2173], ["Hg", "2a", 0, 0.5253, 0], ["Hg", "2b", 0, 0.4858, 0.5], ["V", "4c", 0.187, 0.9894, 0.7283], ["O", "4c", 0.1355, 0.1364, 0.5239], ["O", "4c", 0.117, 0.1157, 0.9029], ["O", "4c", 0.1379, 0.5419, 0.2328], ["O", "4c", 0.1434, 0.6827, 0.7146]], "relaxed_in": "r²SCAN", "starting_structure": "a measured one from the Crystallography Open Database"}, "values": {"refractive_index_at_long_wavelengths": 2.2, "electronic_permittivity": 4.84, "refractive_index_at_589_nm": 2.29, "refractive_index_at_589_nm_by_polarisation": {"at 3° from a": 2.23, "along b": 2.26, "nearly perpendicular to the ab plane": 2.39}, "birefringence_at_long_wavelengths": 0.142, "birefringence_at_589_nm": 0.168, "abbe_number": 16, "onset_of_direct_absorption_at_1_per_μm_eV": 3.23, "onset_above_band_gap_eV": 0.44, "onset_of_direct_absorption_at_10_per_μm_eV": 4.19, "direct_absorption_at_589_nm_per_μm": 0, "efficiency_of_an_ideal_solar_cell_0.5_μm_thick_by_direct_absorption_percent": 2.2}, "ground_state": {"method": "r²SCAN", "program": "dft", "energy_above_hull_meV_per_atom": 28, "magnetic_order": "none"}, "notes_on_the_results": {"notes": ["Every transition is moved up by 1.16 eV, which makes the least direct gap 3.23 eV, as in HSE06. The band gap in HSE06 is 2.79 eV, and without phonons nothing is absorbed between the two.", "The transition across r²SCAN's least direct gap, at the zone-boundary point k = (0.5, 0.5, −0.5), is weak: its Kane energy 2|p|²/m is 0.15 eV, as a mean over polarisations. No transition at that point up to 3.0 eV higher has a mean Kane energy of 1 eV.", "Some polarisation reaches 1 per μm at 3.23 eV, and at 3.35 eV all of them do, a spread of 0.12 eV. The first polarisation lies at 10° from c and the last along b, 90° apart.", "Up to 10 eV, the mean ε₂, smoothed, has peaks of 0.89 at 3.4 eV, 3.7 at 4.5 eV and 6.5 at 6.9 eV.", "Sunlight (AM1.5G) offers 3.2 mA/cm² above the band gap of 2.79 eV, of which a film 500 nm thick on a mirror, with no reflection at its front, absorbs 1.0 by direct transitions. With only the radiative loss of a perfect absorber with that gap, a film's efficiency would be 2.2%. With so indirect a gap a real film also absorbs with a phonon's help, as silicon does, and could be far more efficient.", "The remaining notes are on the crystal's structure and ground state.", "The crystal lies 28 meV per atom above another structure of this formula, one from our own calculations in space group P-1."]}, "run_times": {"this_property": ["HSE06 single point with band energies (14 atoms, 50 k-points, bands at 6 k-points): 44 s on 16 vCPUs (AMD EPYC).", "r²SCAN single point with independent-particle optics, 2 runs (14 atoms, 90 k-points): 41 s (1 k-point for the optics, 31 empty bands) and 11 min (53 empty bands) on 4 vCPUs (AMD EPYC).", "Together these used 58 vCPU-minutes."]}}